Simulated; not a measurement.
{"formula": "SrB6", "space_group": "Pm-3m", "property": "relaxed structure and ground state", "method": {"name": "r²SCAN", "program": "VASP 6.6.1", "in_general": "The crystal is relaxed with density functional theory in VASP, a plane-wave PAW code, using r²SCAN, a meta-GGA functional, with spin. DFT starts from a learned potential's guess (PET-MAD or PET-OMat) where that lies near the starting structure, and from the starting structure too where the guess goes far. A few collinear magnetic orders are tried wherever a moment survives, and the relaxation keeps the starting symmetry unless such an order lowers it. All this is at 0 K, for perfectly ordered crystals, without zero-point energy, spin–orbit coupling, a Hubbard U or long-range dispersion forces. VASP gives the energies, forces and stresses, and our own optimiser moves the atoms and the cell, with the stress corrected for the finite cutoff."}, "structure": {"cell": {"a": 4.187}, "sites": [["Sr", "1a", 0, 0, 0], ["B", "6f", 0.2031, 0.5, 0.5]], "relaxed_in": "r²SCAN", "starting_structure": "a measured one from the Crystallography Open Database", "before_relaxation": {"space_group": "Pm-3m", "cell": {"a": 4.19}, "sites": [["Sr", "1a", 0, 0, 0], ["B", "6f", 0.207, 0.5, 0.5]]}}, "values": {"volume_Å3_per_atom": 10.49, "density_g_per_cm3": 3.45, "formation_energy_eV_per_atom": -0.53, "cohesive_energy_eV_per_atom": 6.07, "band_gap_eV": 0.0, "magnetic_order": "none"}, "measured": ["Measured at an unlisted temperature: a = 4.190 Å (Wyckoff, The Structure of Crystals, supplement to the second edition, 1935; COD 5910016). Cells that old were often given in kX units, and so may be 0.2% too short. The relaxed volume is 0.2% smaller. In the measured cell, the relaxed fractional coordinates put every atom within 0.02 Å of its measured place."], "notes_on_the_results": {"notes": ["Relaxed SrB₆: space group Pm-3m, 7 atoms in the primitive cell, 10.49 Å³ per atom, 3.45 g/cm³", "Neighbours: Sr has 24 B at 3.08 Å. B has 5 B (1 at 1.70 and 4 at 1.76 Å) and 4 Sr at 3.08 Å.", "Formation energy: −0.530 eV per atom, from fcc Sr (space group Fm-3m, ferromagnetic in r²SCAN, unlike the real metal; the moments lower it by about 8 meV per atom) and α-rhombohedral B (space group R-3m).", "Magnetism: no moments survive from a start with parallel spins.", "Band gap (r²SCAN): none, or under 0.05 eV, as the valence and conduction bands touch or nearly do. They are at most 0.01 eV apart, and the search goes no further. The density of states at the Fermi level, averaged over about 0.1 eV, is under 0.02 per eV per atom."]}, "run_times": {"this_calculation": ["The learned potential PET-MAD, first guess at the structure, which DFT may not use (7 atoms): 11 s on 4 vCPUs (Intel Xeon).", "VASP, r²SCAN single point, 2 runs (7 atoms): 20 s (54 k-points, spin-polarised, light settings) and 27 s (686 k-points) on 4 vCPUs (AMD EPYC).", "The learned potential PET-OMat, finite-difference Hessian to precondition DFT's relaxation, 2 runs (7 atoms): 9 to 10 s each on 4 vCPUs.", "VASP, r²SCAN relaxation, 2 runs (7 atoms, 2 steps): 34 s (128 k-points) and 42 s (256 k-points) on 4 vCPUs (AMD EPYC).", "VASP, r²SCAN single point with band energies (7 atoms, 686 k-points, bands at 289 k-points): 1.8 min on 4 vCPUs (AMD EPYC).", "Together these used 17 vCPU-minutes."]}}